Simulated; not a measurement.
{"fragment": "CH3CH2CH3", "formula": "C3H8", "face": "hexagonal MoSi₂(10-11)", "about": "Part of a network of reactions for the thermal atomic layer deposition of MoSi2 on itself. The slab was cut from the crystal at rev-vdW-DF2's lattice (a = 4.612, c = 6.600 Å), and is 6.8 Å thick, with its lowest 45% of atoms held and Si outermost. In rev-vdW-DF2 it had the lowest surface energy, by only 0.7%, of 24 endings of 6 low-index faces that aren't polar, each in its smallest cell, at chemical potentials midway between those of the film's equilibria with its two neighbouring solids. In rev-vdW-DF2's tests of this slab with Cl, CO and an adatom, a finer k-mesh than the energies' moved an energy of adsorption by up to 0.02 eV (1.5%), a wider cell (where the site was the same) by 0.02 eV (1.3%), and more held layers by 0.03 eV (2.0%), where the percentages are of those energies' mean size. The solid MoSi2 of a cycle's reactions is the usual form, against which this one's static energy is +0.028 eV an atom in rev-vdW-DF2. The film is taken to be this form of the crystal, though it may grow in another, or be amorphous.", "method": "Plane-wave PAW DFT. rev-vdW-DF2 made the structures and vibrations, from starts that learned potentials proposed, and r²SCAN+rVV10, optB88-vdW and RPBE are single points on those structures. optB88-vdW is close kin to rev-vdW-DF2, so their agreement shows little, and RPBE has no dispersion, so it binds large fragments too weakly. A star marks what is adsorbed. Each fragment is alone in its cell on a clean face, where a film that grows is crowded and rough. Energies are electronic, with no zero-point energy unless they say so. The slab is Mo18Si42, with its lowest 27 atoms held, in a cell of 1.07 nm² by 25 Å, with a dipole correction. Its k-mesh is 2×2 shifted for structures and 3×3 for energies, which are extrapolated from a Gaussian smearing of 0.2 eV. Each energy had a search for lower electronic states. rev-vdW-DF2's also tested for a magnet, and the other methods have spin only where it found one. Free molecules and solids were relaxed in rev-vdW-DF2 too, in cells and meshes of their own, and each method has one cutoff for them and the slab. Atoms count as bonded within 1.22 times the sum of their covalent radii plus 0.1 Å, and hollows of different stacking aren't told apart. Wavenumbers are with the slab held still, so by the reduced mass the stretch of a bond to one of its atoms is too low, by up to about half where that atom is much the lighter.", "search": "The learned potential PET-MAD relaxed 112 starts, which were made by docking it at random sites. It then tried 64 changes to the lowest. Another learned potential relaxed 144 more starts. DFT relaxed 5 of the proposed structures.", "known_errors": ["Against 9 binding energies of H, O and small molecules on Ru, Rh and Ir, derived from measurements, the mean absolute error was 0.33 eV (29% of the mean size) in rev-vdW-DF2, 0.49 (43%) in r²SCAN+rVV10, 0.33 (29%) in optB88-vdW and 0.29 (25%) in RPBE. In rev-vdW-DF2, all of them were too strong. RPBE's error is mostly that of NH₃ and two alkanes, which it binds too weakly or not at all. In rev-vdW-DF2, 7 differences between them of over 0.2 eV (0.61 on average) were 25% off, and 100% had the right sign. So rev-vdW-DF2 missed our pass mark (0.2 eV and 25%, with differences under 50% off and 85% right in sign). Trends between faces are barely tested. No measured case had a halogen, a precursor or a large ligand, or was on Mo or a compound.", "A random 75 early fragments were searched again, about three times as hard and from another seed. In rev-vdW-DF2 that found a state over 0.1 eV lower (3% of a mean formation energy) in 6 of them, by at most 0.8 eV. The larger ones among them had had about 50 to 65 starts on PET-MAD, where later ones have 112."], "adsorption_energy_eV": {"reaction": "CH3CH2CH3(g) → CH3CH2CH3*", "rev-vdW-DF2": -0.33, "r²SCAN+rVV10": -0.33, "optB88-vdW": -0.41, "RPBE": 0.17, "range": "0.58 eV, 187% of their mean size (0.08 eV without RPBE)", "signs": "differ, but only by RPBE's"}, "formation_energy_eV": {"reaction": "3 CH4(g) → CH3CH2CH3* + 2 H2(g)", "rev-vdW-DF2": 1.0, "r²SCAN+rVV10": 1.18, "optB88-vdW": 0.93, "RPBE": 1.77, "range": "0.84 eV, 69% of their mean size (0.25 eV without RPBE)", "signs": "agree"}, "desorption": {"about": "Whole, by detailed balance with an ideal gas, assuming that every collision sticks with no barrier, on 15 sites a nm². It may react sooner. The adsorbate's atoms vibrate harmonically on a rigid slab, with imaginary modes and those under 50 cm⁻¹ raised to that, which understates the entropy of what is loosely bound.", "°C": [200, 300, 400], "rev-vdW-DF2_zero_point_change_on_adsorbing_eV": 0.01, "free_energy_of_adsorption_at_10_Pa_eV": {"rev-vdW-DF2": [0.73, 0.94, 1.15], "r²SCAN+rVV10": [0.74, 0.95, 1.15], "optB88-vdW": [0.66, 0.87, 1.07]}, "log10_rate_constant_per_s": {"rev-vdW-DF2": [11.9, 12.3, 12.6], "r²SCAN+rVV10": [11.9, 12.4, 12.6], "optB88-vdW": [11.1, 11.7, 12.0], "range": [0.8, 0.7, 0.6]}, "unbound_at_this_structure_or_too_weakly_bound_for_a_rate_in": ["RPBE"]}, "in_rev-vdW-DF2": {"bonded": "no bond to the slab", "bonds_to_the_slab_Å": "none, and the nearest contact is 2.97 Å", "own_bonds_Å": {"C1–C5": 1.53, "C5–C8": 1.53}, "bader_charge_e": -0.04, "bader_charges_e": {"C1": 0.03, "C5": 0.06, "C8": 0.02}, "work_function_eV": {"clean": 5.07, "with_it": 4.98}, "largest_move_of_a_slab_atom_Å": 0.01, "wavenumbers_cm-1": "25 37 50 63 76 88 227 273 362 725 858 879 900 1043 1139 1166 1268 1316 1349 1368 1425 1429 1439 1447 1454 2892 2914 2919 2936 2974 2984 2995 2998", "structure_Å": "C1 0.00 0.00 3.18; H2 0.95 -0.19 2.65; H3 0.21 -0.03 4.26; H4 -0.68 -0.83 2.95; C5 -0.59 1.35 2.78; H6 -1.56 1.50 3.29; H7 -0.82 1.34 1.70; C8 0.34 2.52 3.08; H9 0.56 2.58 4.16; H10 -0.10 3.48 2.77; H11 1.30 2.41 2.56"}, "run_times": ["a search for a fragment's poses with the learned potential PET-MAD (71 atoms): 619 s on 16 vCPUs (Intel Xeon).", "relaxations with a learned potential, and not DFT (71 atoms): 26 s on one shared H100.", "rev-vdW-DF2 relaxation of a slab, 6 runs (60 to 71 atoms): 35 to 456 s each on 16 vCPUs (AMD EPYC, Intel Xeon).", "rev-vdW-DF2 single point on a slab, with a search for lower electronic states, 3 runs (60 to 71 atoms): 21 to 196 s each on 16 vCPUs (AMD EPYC, Intel Xeon).", "r²SCAN+rVV10 single point on a slab, with a search for lower electronic states, 2 runs (60 to 71 atoms): 94 to 120 s each on 16 vCPUs (Intel Xeon).", "optB88-vdW single point on a slab, with a search for lower electronic states, 2 runs (60 to 71 atoms): 38 to 100 s each on 16 vCPUs (Intel Xeon).", "RPBE single point on a slab, with a search for lower electronic states, 2 runs (60 to 71 atoms): 19 to 33 s each on 16 vCPUs (AMD EPYC, Intel Xeon).", "rev-vdW-DF2 force constants of an adsorbate by finite differences in the DFT code, 2 runs (71 atoms): 899 to 927 s each on 16 vCPUs (AMD EPYC, Intel Xeon)."]}